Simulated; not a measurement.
{"material": "amorphous Al₆₉La₃₁ oxide", "family": "silicate glasses and oxynitrides", "design": {"base": "Al", "second": "La", "second_percent": 31, "third": null, "third_percent": 0, "fourth": null, "fourth_percent": 0, "nitrogen": 0}, "nominal_atomic_percent": {"Al": 27.6, "La": 12.4, "O": 60.0}, "method": "One cell of this glass, which learned potentials quenched from the melt and DFT then relaxed. One cell's values scatter about the glass's. Springs kept the hot anions from pairing. So fast a quench leaves more disorder than a real glass has, and the composition may really crystallise or unmix. VASP then calculated the cells in r²SCAN+rVV10 at one k-point, without spin. A cell counts as relaxed if no force is over 0.15 eV/Å. A learned potential proposes how the ions follow a strain or a field, and directions in which it slides are pinned. That can leave one cell's modulus a fifth too high. The moduli are Voigt's averages, an upper bound. Neighbours are counted within 1.32 times the cation's usual distance to its three nearest anions, and their means are over the cations. The mean bond length averages each kind of bond's median. The formation energy is from the elements' crystals and molecules, whose runs had their own cutoff and k-meshes, with no correction. The electrons' responses are plain r²SCAN's. The spectrum is of independent electrons on a finer mesh, with the empty bands raised by HSE06's shift. Tauc's line is fitted where α is 30,000 to 200,000 per cm, and no gap is given where it ends well below the cells' lowest transitions. The index is at 633 nm, from ε∞ in a finite field, with that spectrum's dispersion.", "check_against_measurements": {"summary": "Against measurements on dense films and bulk glasses of oxides and oxynitrides, this method's mean error, and its root-mean-square error in a change, were: density 1% low and 5% (45 cases); Young's modulus 18% low and 21% (29 cases); index 1% high and 3% (34 cases); dielectric constant κ 3% low and 37% (76 cases); Tauc gap 13% low and 23% (31 cases, and 1 with no value). Over amorphous materials of all sorts, they were 1% high and 2% for 50 bond lengths, and 1% high and 13% for 53 coordination numbers. No formation energy or thermal conductivity was compared.", "properties": {"density": {"bar": "met", "least_change_taken_as_resolved": "12%"}, "Young's modulus": {"bar": "missed, with an error in a change of 21% (23% among films), against a bar of 11% and 64% for predicting no change", "least_change_taken_as_resolved": "26%"}, "refractive index": {"bar": "missed, with an error in a change of 4.1% among films, against a bar of 3.5% and 19% for predicting no change", "least_change_taken_as_resolved": "7%"}, "dielectric constant κ": {"bar": "missed, with an error in a change of 37% (45% among films), against a bar of 15% and 90% for predicting no change", "least_change_taken_as_resolved": "45%"}, "Tauc gap": {"bar": "missed, with an error in a change of 23%, against a bar of 9% and 39% for predicting no change", "least_change_taken_as_resolved": "26%"}, "mean bond length": {"bar": "missed, with an error in a change of 2.7% among films, against a bar of 2% and 22% for predicting no change", "least_change_taken_as_resolved": "4%"}, "mean coordination number": {"bar": "missed, with an error in a change of 13% (15% among films), against a bar of 10% and 69% for predicting no change", "least_change_taken_as_resolved": "17%"}}}, "atoms_in_the_cell": {"Al": 28, "La": 12, "O": 60}, "density_g_per_cm3": 4.216, "youngs_modulus_gpa": 112.562, "mean_coordination": 5.125, "mean_bond_length_angstrom": 2.075, "formation_energy_ev_per_atom": -3.408, "bulk_modulus_gpa": 98.866, "shear_modulus_gpa": 42.954, "failures": [], "structure_from_the_learned_potential": {"cubic_cell_side_angstrom": 11.012, "positions_angstrom": {"Al": [[3.395, 6.391, 4.418], [5.81, 1.461, 9.348], [10.151, 4.089, 10.768], [2.124, 8.903, 9.281], [5.089, 0.448, 1.562], [8.751, 5.137, 5.777], [3.267, 0.238, 7.495], [1.781, 1.741, 4.934], [9.307, 5.177, 2.677], [4.88, 2.234, 4.052], [4.85, 5.868, 1.883], [4.348, 4.864, 10.614], [4.892, 8.481, 6.033], [9.883, 8.499, 2.787], [6.451, 6.882, 3.631], [8.512, 0.028, 7.524], [5.726, 4.823, 5.477], [0.478, 4.642, 4.263], [5.9, 0.208, 6.669], [9.252, 5.913, 8.701], [1.553, 4.181, 9.498], [7.878, 10.563, 1.631], [6.433, 4.492, 8.643], [0.614, 9.93, 0.72], [10.687, 10.338, 5.182], [10.096, 8.853, 9.211], [5.024, 7.277, 8.792], [9.482, 0.802, 10.377]], "La": [[1.257, 6.46, 1.554], [2.627, 1.322, 10.547], [3.544, 3.584, 7.291], [1.425, 7.105, 6.771], [10.628, 2.572, 7.377], [2.418, 9.564, 3.794], [7.836, 1.891, 4.682], [10.687, 1.96, 2.454], [8.033, 8.222, 6.15], [4.358, 8.674, 0.772], [7.772, 7.028, 0.439], [7.318, 2.947, 1.096]], "O": [[4.01, 5.301, 5.816], [10.036, 4.373, 9.032], [5.58, 4.619, 0.872], [7.957, 0.59, 0.183], [5.65, 1.749, 2.54], [3.363, 7.875, 5.459], [1.213, 2.49, 9.099], [5.8, 7.345, 1.933], [5.923, 4.007, 7.06], [6.791, 0.567, 8.185], [0.975, 9.22, 5.624], [3.213, 3.687, 10.072], [9.586, 9.119, 4.416], [8.944, 9.397, 8.029], [3.313, 7.791, 8.675], [1.689, 5.858, 4.528], [9.894, 5.356, 4.491], [5.804, 7.89, 10.221], [3.569, 6.076, 0.654], [2.245, 1.292, 6.552], [5.029, 1.017, 10.883], [9.774, 0.5, 6.168], [8.739, 3.386, 2.955], [8.682, 0.657, 2.787], [6.002, 3.543, 4.338], [9.609, 7.273, 9.793], [3.032, 7.484, 2.863], [4.436, 10.158, 6.628], [0.764, 0.464, 4.199], [4.936, 5.473, 9.069], [0.478, 9.132, 2.288], [1.757, 4.99, 7.959], [7.768, 6.126, 2.776], [6.181, 10.128, 1.67], [9.39, 1.077, 8.677], [7.588, 5.672, 9.087], [3.161, 2.236, 4.048], [0.768, 4.778, 10.923], [7.162, 5.908, 5.338], [8.75, 3.46, 6.221], [6.426, 3.072, 9.675], [7.404, 10.515, 6.096], [8.96, 4.873, 0.769], [5.813, 7.78, 7.321], [5.519, 1.298, 5.398], [1.851, 8.851, 0.009], [4.935, 5.785, 3.637], [9.458, 6.284, 6.988], [0.64, 8.491, 8.482], [6.036, 8.267, 4.678], [10.155, 6.831, 2.291], [3.539, 10.701, 1.863], [0.247, 4.355, 2.547], [2.56, 10.553, 8.92], [0.674, 3.105, 5.089], [10.347, 10.142, 10.466], [0.928, 0.616, 0.949], [9.89, 2.381, 0.156], [8.694, 9.017, 1.609], [4.355, 1.435, 8.254]]}}, "structure_relaxed_by_dft": {"cubic_cell_side_angstrom": 11.003, "positions_angstrom": {"Al": [[3.402, 6.388, 4.412], [5.805, 1.435, 9.354], [10.158, 4.082, 10.771], [2.123, 8.896, 9.273], [5.071, 0.444, 1.562], [8.755, 5.144, 5.772], [3.245, 0.233, 7.474], [1.783, 1.756, 4.921], [9.313, 5.177, 2.681], [4.872, 2.244, 4.033], [4.844, 5.856, 1.884], [4.359, 4.84, 10.599], [4.885, 8.487, 6.026], [9.871, 8.486, 2.79], [6.454, 6.883, 3.622], [8.492, 0.025, 7.525], [5.737, 4.829, 5.463], [0.482, 4.643, 4.249], [5.861, 0.24, 6.695], [9.256, 5.912, 8.703], [1.552, 4.177, 9.475], [7.86, 10.553, 1.63], [6.442, 4.478, 8.636], [0.612, 9.929, 0.729], [10.679, 10.332, 5.183], [10.091, 8.842, 9.205], [5.037, 7.267, 8.786], [9.473, 0.8, 10.372]], "La": [[1.26, 6.466, 1.532], [2.596, 1.318, 10.539], [3.569, 3.591, 7.28], [1.411, 7.097, 6.752], [10.616, 2.557, 7.375], [2.423, 9.558, 3.777], [7.81, 1.876, 4.701], [10.658, 1.961, 2.479], [8.013, 8.228, 6.144], [4.37, 8.669, 0.758], [7.771, 7.019, 0.45], [7.335, 2.944, 1.106]], "O": [[4.021, 5.302, 5.811], [10.043, 4.37, 9.032], [5.589, 4.61, 0.874], [7.937, 0.577, 0.173], [5.649, 1.751, 2.525], [3.364, 7.863, 5.453], [1.18, 2.483, 9.121], [5.799, 7.331, 1.928], [5.937, 4.01, 7.047], [6.797, 0.547, 8.205], [0.978, 9.222, 5.632], [3.217, 3.674, 10.029], [9.579, 9.107, 4.421], [8.945, 9.384, 8.013], [3.333, 7.792, 8.703], [1.7, 5.848, 4.504], [9.902, 5.367, 4.491], [5.826, 7.883, 10.212], [3.569, 6.051, 0.646], [2.246, 1.324, 6.544], [4.991, 0.961, 10.86], [9.754, 0.496, 6.163], [8.729, 3.397, 2.977], [8.655, 0.672, 2.778], [6.002, 3.537, 4.337], [9.615, 7.265, 9.803], [3.05, 7.47, 2.849], [4.414, 10.149, 6.614], [0.762, 0.469, 4.205], [4.947, 5.467, 9.059], [0.469, 9.124, 2.289], [1.746, 4.968, 7.918], [7.78, 6.136, 2.781], [6.166, 10.117, 1.674], [9.374, 1.078, 8.673], [7.594, 5.659, 9.089], [3.15, 2.261, 4.01], [0.785, 4.776, 10.912], [7.17, 5.916, 5.333], [8.75, 3.465, 6.215], [6.393, 3.059, 9.673], [7.369, 10.53, 6.1], [8.958, 4.866, 0.776], [5.809, 7.777, 7.308], [5.479, 1.293, 5.384], [1.858, 8.867, 0.015], [4.945, 5.782, 3.642], [9.463, 6.291, 6.987], [0.642, 8.46, 8.484], [6.027, 8.266, 4.671], [10.157, 6.825, 2.288], [3.524, 10.691, 1.879], [0.228, 4.351, 2.533], [2.528, 10.554, 8.9], [0.662, 3.104, 5.072], [10.337, 10.133, 10.461], [0.909, 0.627, 0.963], [9.862, 2.379, 0.174], [8.684, 9.011, 1.614], [4.389, 1.396, 8.204]]}}, "run_times": ["melt and quench on the learned potential PET-MAD-S 1.6 (with VASP's single points, to correct its pressure), 6 runs (100 atoms): 3,634 to 6,560 s each on 4 vCPUs (AMD EPYC, Intel Xeon).", "r²SCAN+rVV10 relaxation in VASP, 6 runs (100 atoms): 495 to 1,492 s each on 16 vCPUs (AMD EPYC).", "r²SCAN response to a field in VASP, 4 runs (100 atoms): 1,449 to 2,441 s each on 16 vCPUs (AMD EPYC).", "r²SCAN+rVV10 force constants in VASP, 4 runs (100 atoms): 906 to 1,030 s each on 16 vCPUs (AMD EPYC).", "r²SCAN+rVV10 elastic constants in VASP, 6 runs (100 atoms): 1,264 to 2,963 s each on 16 vCPUs (AMD EPYC, Intel Xeon).", "HSE06 levels in VASP, 4 runs (100 atoms): 144 to 316 s each on 16 vCPUs (AMD EPYC, Intel Xeon).", "r²SCAN optical spectrum in VASP, 4 runs (100 atoms): 714 to 884 s each on 16 vCPUs (AMD EPYC, Intel Xeon)."]}